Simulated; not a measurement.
{"material": "amorphous Si₉₀Zr₁₀ oxynitride with 86% N", "family": "silicate glasses and oxynitrides", "design": {"base": "Si", "second": "Zr", "second_percent": 10, "third": null, "third_percent": 0, "fourth": null, "fourth_percent": 0, "nitrogen": 86}, "nominal_atomic_percent": {"N": 50.15, "O": 8.16, "Si": 37.52, "Zr": 4.17}, "method": "One cell of this glass, which learned potentials quenched from the melt and DFT then relaxed. One cell's values scatter about the glass's. Springs kept the hot anions from pairing. So fast a quench leaves more disorder than a real glass has, and the composition may really crystallise or unmix. VASP then calculated the cells in r²SCAN+rVV10 at one k-point, without spin. A cell counts as relaxed if no force is over 0.15 eV/Å. A learned potential proposes how the ions follow a strain or a field, and directions in which it slides are pinned. That can leave one cell's modulus a fifth too high. The moduli are Voigt's averages, an upper bound. Neighbours are counted within 1.32 times the cation's usual distance to its three nearest anions, and their means are over the cations. The mean bond length averages each kind of bond's median. The formation energy is from the elements' crystals and molecules, whose runs had their own cutoff and k-meshes, with no correction. The electrons' responses are plain r²SCAN's. The spectrum is of independent electrons on a finer mesh, with the empty bands raised by HSE06's shift. Tauc's line is fitted where α is 30,000 to 200,000 per cm, and no gap is given where it ends well below the cells' lowest transitions. The index is at 633 nm, from ε∞ in a finite field, with that spectrum's dispersion.", "check_against_measurements": {"summary": "Against measurements on dense films and bulk glasses of oxides and oxynitrides, this method's mean error, and its root-mean-square error in a change, were: density 1% low and 5% (45 cases); Young's modulus 18% low and 21% (29 cases); index 1% high and 3% (34 cases); dielectric constant κ 3% low and 37% (76 cases); Tauc gap 13% low and 23% (31 cases, and 1 with no value). Over amorphous materials of all sorts, they were 1% high and 2% for 50 bond lengths, and 1% high and 13% for 53 coordination numbers. No formation energy or thermal conductivity was compared.", "properties": {"density": {"bar": "met", "least_change_taken_as_resolved": "12%"}, "Young's modulus": {"bar": "missed, with an error in a change of 21% (23% among films), against a bar of 11% and 64% for predicting no change", "least_change_taken_as_resolved": "26%"}, "refractive index": {"bar": "missed, with an error in a change of 4.1% among films, against a bar of 3.5% and 19% for predicting no change", "least_change_taken_as_resolved": "7%"}, "dielectric constant κ": {"bar": "missed, with an error in a change of 37% (45% among films), against a bar of 15% and 90% for predicting no change", "least_change_taken_as_resolved": "57%"}, "Tauc gap": {"bar": "missed, with an error in a change of 23%, against a bar of 9% and 39% for predicting no change", "least_change_taken_as_resolved": "26%"}, "mean bond length": {"bar": "missed, with an error in a change of 2.7% among films, against a bar of 2% and 22% for predicting no change", "least_change_taken_as_resolved": "4%"}, "mean coordination number": {"bar": "missed, with an error in a change of 13% (15% among films), against a bar of 10% and 69% for predicting no change", "least_change_taken_as_resolved": "17%"}}}, "atoms_in_the_cell": {"N": 48, "O": 8, "Si": 36, "Zr": 4}, "density_g_per_cm3": 3.282, "youngs_modulus_gpa": 202.762, "mean_coordination": 4.225, "mean_bond_length_angstrom": 1.804, "formation_energy_ev_per_atom": -1.376, "bulk_modulus_gpa": 153.508, "shear_modulus_gpa": 79.213, "failures": [], "structure_from_the_learned_potential": {"cubic_cell_side_angstrom": 10.334, "positions_angstrom": {"N": [[9.191, 3.142, 3.885], [2.402, 9.499, 6.491], [2.358, 1.908, 0.563], [1.81, 7.419, 0.777], [2.146, 1.831, 5.182], [7.645, 5.711, 0.034], [1.848, 9.891, 9.652], [2.238, 1.327, 8.092], [8.449, 2.184, 6.436], [1.556, 7.462, 4.843], [0.056, 8.792, 2.298], [2.7, 4.621, 0.688], [6.902, 4.269, 7.963], [7.344, 10.117, 5.834], [8.165, 10.091, 3.43], [3.272, 6.199, 6.736], [6.846, 2.391, 2.442], [6.148, 1.707, 7.577], [10.332, 5.95, 6.415], [7.734, 5.307, 2.748], [2.293, 4.739, 4.797], [5.906, 7.964, 9.86], [8.007, 4.986, 5.572], [6.22, 3.039, 5.154], [10.228, 9.351, 5.018], [7.695, 2.194, 9.788], [3.923, 9.277, 1.015], [1.59, 3.89, 7.222], [5.192, 8.301, 6.767], [4.437, 10.168, 8.585], [9.379, 3.55, 1.128], [3.785, 3.147, 2.915], [4.632, 0.579, 5.506], [6.432, 7.747, 1.975], [9.45, 4.446, 8.744], [8.523, 0.264, 0.871], [5.01, 3.045, 9.953], [7.987, 7.548, 4.846], [8.376, 10.045, 8.335], [10.207, 6.021, 1.062], [10.18, 1.704, 9.482], [2.621, 9.555, 3.824], [3.317, 7.981, 8.845], [1.304, 3.332, 2.735], [3.892, 3.178, 6.618], [8.253, 6.939, 7.815], [1.449, 5.909, 8.925], [5.961, 0.31, 0.847]], "O": [[5.338, 6.22, 4.13], [4.216, 5.498, 9.01], [0.124, 8.463, 7.552], [5.583, 8.663, 4.292], [5.242, 5.421, 1.066], [10.292, 1.149, 2.509], [9.541, 8.267, 10.013], [10.126, 5.65, 3.847]], "Si": [[8.726, 5.179, 1.312], [7.659, 0.854, 7.147], [2.778, 9.99, 8.124], [9.088, 8.389, 8.447], [0.475, 5.009, 7.822], [8.614, 6.469, 6.139], [8.519, 9.197, 4.804], [2.736, 8.616, 0.071], [6.317, 6.654, 0.608], [2.39, 3.173, 4.024], [9.359, 10.172, 2.25], [7.444, 3.603, 6.409], [5.713, 9.538, 5.71], [2.928, 0.255, 5.094], [3.004, 6.406, 8.387], [4.291, 4.556, 10.31], [8.796, 0.714, 9.632], [0.941, 5.843, 4.96], [5.586, 8.996, 0.997], [5.142, 2.11, 6.19], [9.306, 3.119, 9.83], [1.471, 5.786, 0.326], [1.465, 1.242, 9.645], [2.555, 3.19, 1.615], [10.099, 2.766, 2.52], [2.288, 2.404, 6.85], [8.75, 4.763, 4.018], [7.987, 5.438, 8.716], [1.099, 8.84, 3.727], [4.948, 8.536, 8.489], [0.132, 7.721, 0.961], [0.94, 8.647, 6.168], [6.524, 7.318, 3.683], [6.3, 2.877, 8.853], [7.175, 1.388, 1.122], [2.978, 4.596, 6.369]], "Zr": [[3.852, 7.486, 5.195], [7.797, 1.679, 4.291], [4.166, 0.902, 0.009], [5.741, 3.942, 3.146]]}}, "structure_relaxed_by_dft": {"cubic_cell_side_angstrom": 10.326, "positions_angstrom": {"N": [[9.168, 3.229, 3.901], [2.389, 9.509, 6.473], [2.371, 1.88, 0.586], [1.815, 7.408, 0.797], [2.133, 1.834, 5.189], [7.622, 5.7, 0.03], [1.86, 9.877, 9.642], [2.23, 1.337, 8.096], [8.46, 2.172, 6.406], [1.579, 7.485, 4.817], [0.053, 8.819, 2.275], [2.691, 4.597, 0.691], [6.899, 4.259, 7.949], [7.328, 10.092, 5.823], [8.087, 10.024, 3.415], [3.292, 6.191, 6.738], [6.886, 2.397, 2.441], [6.156, 1.706, 7.553], [0.017, 5.954, 6.412], [7.709, 5.394, 2.776], [2.301, 4.757, 4.784], [5.903, 7.965, 9.846], [8.001, 4.999, 5.592], [6.244, 3.014, 5.137], [10.196, 9.34, 5.005], [7.692, 2.192, 9.779], [3.927, 9.248, 1.03], [1.598, 3.894, 7.211], [5.188, 8.273, 6.751], [4.442, 10.166, 8.561], [9.351, 3.58, 1.141], [3.784, 3.146, 2.922], [4.623, 0.566, 5.487], [6.428, 7.722, 1.96], [9.446, 4.445, 8.737], [8.495, 0.249, 0.851], [5.014, 3.033, 9.948], [7.984, 7.516, 4.852], [8.381, 10.042, 8.312], [10.186, 6.036, 1.059], [10.179, 1.714, 9.501], [2.571, 9.632, 3.766], [3.321, 7.966, 8.845], [1.298, 3.289, 2.743], [3.896, 3.168, 6.595], [8.259, 6.937, 7.824], [1.462, 5.895, 8.93], [5.933, 0.317, 0.879]], "O": [[5.361, 6.14, 4.116], [4.233, 5.489, 9.018], [0.133, 8.456, 7.537], [5.585, 8.588, 4.284], [5.233, 5.403, 1.079], [10.085, 1.187, 2.636], [9.561, 8.287, 10.0], [10.121, 5.696, 3.844]], "Si": [[8.701, 5.21, 1.318], [7.658, 0.847, 7.122], [2.774, 9.992, 8.1], [9.09, 8.389, 8.436], [0.485, 5.013, 7.823], [8.622, 6.47, 6.157], [8.487, 9.166, 4.796], [2.746, 8.592, 0.076], [6.293, 6.644, 0.589], [2.387, 3.167, 4.034], [9.282, 10.143, 2.248], [7.447, 3.594, 6.395], [5.701, 9.512, 5.681], [2.916, 0.261, 5.077], [3.02, 6.39, 8.389], [4.289, 4.536, 10.312], [8.8, 0.71, 9.616], [0.958, 5.874, 4.95], [5.589, 8.981, 1.009], [5.147, 2.095, 6.163], [9.292, 3.127, 9.836], [1.467, 5.778, 0.339], [1.47, 1.239, 9.649], [2.551, 3.169, 1.629], [10.054, 2.818, 2.542], [2.285, 2.403, 6.847], [8.736, 4.829, 4.039], [7.975, 5.429, 8.705], [1.086, 8.862, 3.705], [4.944, 8.527, 8.468], [0.141, 7.73, 0.957], [0.938, 8.651, 6.148], [6.585, 7.218, 3.64], [6.293, 2.873, 8.835], [7.16, 1.39, 1.111], [2.983, 4.594, 6.362]], "Zr": [[3.906, 7.4, 5.163], [7.89, 1.661, 4.261], [4.156, 0.872, 0.013], [5.737, 3.908, 3.177]]}}, "run_times": ["melt and quench on the learned potential PET-MAD-S 1.6 (with VASP's single points, to correct its pressure), 6 runs (96 to 103 atoms): 6,500 to 7,070 s each on 4 vCPUs (AMD EPYC).", "r²SCAN+rVV10 relaxation in VASP, 6 runs (96 to 103 atoms): 157 to 618 s each on 16 vCPUs (AMD EPYC, Intel Xeon).", "r²SCAN response to a field in VASP, 4 runs (96 to 103 atoms): 621 to 1,872 s each on 16 vCPUs (AMD EPYC, Intel Xeon).", "r²SCAN+rVV10 force constants in VASP, 4 runs (96 to 103 atoms): 488 to 798 s each on 16 vCPUs (AMD EPYC, Intel Xeon).", "r²SCAN+rVV10 elastic constants in VASP, 6 runs (96 to 103 atoms): 671 to 1,183 s each on 16 vCPUs (AMD EPYC).", "HSE06 levels in VASP, 4 runs (96 to 103 atoms): 111 to 208 s each on 16 vCPUs (AMD EPYC).", "r²SCAN optical spectrum in VASP, 4 runs (96 to 103 atoms): 277 to 916 s each on 16 vCPUs (AMD EPYC, Intel Xeon)."]}